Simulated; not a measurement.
{"formula": "Cu3PS4", "space_group": "Pmn2_1", "property": "relaxed structure and ground state", "method": {"name": "r²SCAN+D3", "program": "dft", "in_general": "The crystal is relaxed with density functional theory in a plane-wave PAW code, using r²SCAN+D3, with spin. That is r²SCAN, a meta-GGA functional, with the D3(BJ) correction for dispersion forces. DFT starts from a learned potential's guess (PET-MAD or PET-OMat) where that lies near the starting structure, and from the starting structure too where the guess goes far. A few collinear magnetic orders are tried wherever a moment survives, and the relaxation keeps the starting symmetry unless such an order lowers it. All this is at 0 K, for perfectly ordered crystals, without zero-point energy, spin–orbit coupling or a Hubbard U. D3 adds an attraction between pairs of atoms, whose strength goes by their elements and their numbers of neighbours. It is used with Becke–Johnson damping and without its three-body term. D4 has one, but its pair terms differ too, since they depend on charges and have other fitted numbers. In the binding between layers, chains or molecules, that difference outweighed the triples in about half of 38 crystals that we compared. For some elements the pairs' strength can change abruptly with the number of neighbours, which put steps of up to 75 meV per atom in the energies of their measured crystals as we scaled the cells. Such steps turned up with Cr, Mn, Fe, Co, Ni, Ge, Mo, Tc, Ru, Pd, In, Sn, W, Re, Tl and Pb, though seldom with some of them."}, "values": {"volume_Å3_per_atom": 16.82, "density_g_per_cm3": 4.32, "formation_energy_eV_per_atom": -0.368, "band_gap_eV": 1.42, "least_direct_gap_eV": 1.53, "magnetic_order": "none"}, "structure": {"cell": {"a": 7.168, "b": 6.251, "c": 6.006}, "sites": [["Cu", "2a", 0, 0.152, 0], ["Cu", "4b", 0.2468, 0.3247, 0.4918], ["P", "2a", 0, 0.8256, 0.5025], ["S", "2a", 0, 0.136, 0.6236], ["S", "2a", 0, 0.8216, 0.1574], ["S", "4b", 0.2379, 0.6674, 0.6183]], "relaxed_in": "r²SCAN+D3", "starting_structure": "a measured one from the Crystallography Open Database", "before_relaxation": {"space_group": "Pmn2_1", "cell": {"a": 7.282, "b": 6.339, "c": 6.075}, "sites": [["Cu", "2a", 0, 0.1475, 0], ["Cu", "4b", 0.2456, 0.3216, 0.489], ["P", "2a", 0, 0.8234, 0.5016], ["S", "2a", 0, 0.1281, 0.6193], ["S", "2a", 0, 0.8175, 0.1601], ["S", "4b", 0.233, 0.668, 0.6119]]}}, "measured": ["Measured at an unlisted temperature: a = 7.282 Å, b = 6.339 Å and c = 6.075 Å (Zeitschrift für Kristallographie 217, 51, 2002; COD 8104123). The relaxed volume is 4.0% smaller. In the measured cell, the relaxed fractional coordinates put every atom within 0.06 Å of its measured place."], "notes_on_the_results": {"notes": ["Relaxed Cu₃PS₄: space group Pmn2_1, 16 atoms in the primitive cell, 16.82 Å³ per atom, 4.32 g/cm³", "Neighbours: Cu1 has 4 S (1 at 2.26, 1 at 2.27 and 2 at 2.30 Å) [CuS₄ tetrahedron]. Cu2 has 4 S (1 at 2.25, 1 at 2.26 and 2 at 2.27 Å) [CuS₄ tetrahedron, angles 105 to 114°]. P has 4 S (2 at 2.07 and 2 at 2.09 Å). S1 has 1 P at 2.07 Å and 3 Cu (1 at 2.26 and 2 at 2.27 Å). S2 has 1 P at 2.07 Å and 3 Cu (2 at 2.26 and 1 at 2.27 Å). S3 has 1 P at 2.09 Å and 3 Cu (1 at 2.25, 1 at 2.27 and 1 at 2.30 Å). The shortest Cu–Cu distance is 3.49 Å.", "Formation energy: −0.368 eV per atom, from fcc Cu (space group Fm-3m), black P (space group Cmce; measured enthalpies usually start from red P or else from white P, which lies higher) and orthorhombic S₈ (space group Fddd).", "Magnetism: no moments survive from a start with parallel spins.", "Band gap (r²SCAN+D3): 1.42 eV, indirect, from the zone-boundary point k = (0, 0.5, 0) to a point near k = (0, 0, 0.4). The least direct gap is 1.53 eV, at Γ. Here k is in the reciprocal axes of the conventional cell."]}, "run_times": {"this_calculation": ["r²SCAN+D3 single point, 2 runs (16 atoms): 21 s (36 k-points, spin-polarised) and 32 s (150 k-points) on 4 vCPUs (AMD EPYC).", "r²SCAN+D3 relaxation (16 atoms, 36 k-points, 6 steps): 29 s on 4 vCPUs (AMD EPYC).", "r²SCAN+D3 single point with band energies (16 atoms, 36 k-points, bands at 72 k-points): 10 s on 16 vCPUs (AMD EPYC).", "r²SCAN+D3 single point with band energies, 2 runs (16 atoms, 36 k-points): 17 s (bands at 32 k-points) and 21 s (bands at 10 k-points) on 4 vCPUs.", "s-dftd3, D3 dispersion energies at several volumes (16 atoms): 2 s on 4 vCPUs (Intel Xeon).", "Together these used 11 vCPU-minutes."]}}